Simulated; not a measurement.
{"formula": "Rb2NaAlSb2", "space_group": "Ibam", "property": "Mössbauer parameters", "of": {"nucleus": "121Sb"}, "method": {"name": "r²SCAN+rVV10", "program": "dft", "known_error": "In our tests its isomer shifts missed 16 measured ones by 0.5 mm/s on average, and its quadrupole couplings missed 83 measured ones of various elements, three of them Sb's, by 10% in the median."}, "notes": ["The parameters are for atoms at rest. Velocities are for the γ ray of 37.13 keV. The coupling is eQVzz, for the ground level's tabulated quadrupole moment Q of −543 mb (Stone, IAEA, INDC(NDS)-0833, 2021).", "The isomer shift is against InSb, from the density at the nucleus by a straight line that is fitted to the measured shifts of 16 sites. In our tests that line put InSb itself at +0.47 mm/s, and not at zero. How well it ranks similar crystals hasn't been tested.", "Spin–orbit coupling is left out, which can move the gradients at and beside Sb. In our tests it moved some heavy elements' by next to nothing, and Bi's in Bi₂Se₃ by over half.", "The remaining notes are on the crystal's structure and ground state.", "The gap in r²SCAN+rVV10 is typically 20 to 30% too narrow, by our tests."], "values": {"sites": {"Sb": {"isomer_shift_mm_per_s": 1.0, "quadrupole_coupling_mm_per_s": 6.66, "Vzz_1e21_V_per_m2": -15.2, "asymmetry": 0.2, "Vzz_axis": "at 88° to its shortest bond (to Al)"}}}, "structure": {"cell": {"a": 7.178, "b": 16.209, "c": 7.017}, "sites": [["Rb", "8j", 0.2306, 0.1714, 0], ["Na", "4a", 0, 0, 0.25], ["Al", "4b", 0.5, 0, 0.25], ["Sb", "8j", 0.2057, 0.4062, 0]], "relaxed_in": "r²SCAN+rVV10", "starting_structure": "a calculated one, made by putting other elements into a structure from the Materials Project or the Crystallography Open Database and relaxing it with the learned potential PET-OMat"}, "ground_state": {"method": "r²SCAN+rVV10", "program": "dft", "energy_above_hull_meV_per_atom": 0, "magnetic_order": "none"}, "notes_on_the_results": {"notes": ["By Löwdin's projections, Sb's valence shell holds 1.62 s and 4.30 p electrons, of which the p orbital along the axis of Vzz holds 1.63 electrons, and the two across it 1.33 each on average. These counts move charge from anions to cations, so they compare only between sites with like neighbours, and to about 0.03 electron. In our tests such counts followed large changes of a gradient, but not always those of about 10%. In a few test crystals an s electron was worth about −19 mm/s of shift, and a p electron +1."]}, "run_times": {"this_property": ["r²SCAN+rVV10 single point with electric field gradients (12 atoms, 120 k-points): 48 s on 4 vCPUs (Intel Xeon).", "r²SCAN+rVV10 single point (12 atoms, 120 k-points): 62 s on 4 vCPUs (Intel Xeon).", "Together these used 7.3 vCPU-minutes."]}}